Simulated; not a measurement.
{"formula": "MnWO4", "space_group": "P2/c", "property": "the optical frequencies, with the atoms that move in each", "method": {"name": "lattice dynamics at Γ, starting from the crystal as relaxed in r²SCAN+D3", "program": "our DFT code", "run_in": "r²SCAN+D3", "as_run": ["Our DFT code calculated the vibrations at Γ from displacements in r²SCAN+D3, for the relaxed crystal, in its magnetic order."], "in_general": "The harmonic frequencies at the zone centre of the primitive cell are calculated in the ground state's own method and magnetic order, for a metal or an insulator. They leave out the longitudinal shift, anharmonicity and the rest of the zone, so they can't show that a crystal is stable. Against 15 or more crystals' measurements, r²SCAN's and HSE06's highest frequency was typically 2 or 3% off, more if soft. Our DFT code gives the force constants, or VASP the forces on displaced atoms, from which our own scripts take them. The scripts impose the crystal's symmetry and the acoustic sum rule, and find the modes."}, "notes": ["Our DFT code calculated the vibrations at Γ from displacements in r²SCAN+D3, for the relaxed crystal, in its magnetic order."], "caution": "Some of these results are doubtful; see the notes after them.", "structure": {"cell": {"a": 4.759, "b": 5.723, "c": 4.971, "beta": 91.01}, "sites": [["Mn", "2e", 0, 0.1795, 0.25], ["W", "2f", 0.5, 0.6805, 0.25], ["O", "4g", 0.2456, 0.124, 0.6019], ["O", "4g", 0.286, 0.3956, 0.0592]], "relaxed_in": "r²SCAN+D3", "starting_structure": "a measured one from the Crystallography Open Database"}, "values": {"lowest_optical_vibration_at_Γ_in_cm⁻¹": 94, "highest_vibration_at_Γ_without_the_longitudinal_shift_in_cm⁻¹": 844}, "notes_on_the_results": {"notes": ["Optical vibrations at Γ in cm⁻¹, each with the element that has the largest share of its kinetic energy: 94 (83% W), 132 (57% W), 157 (48% O), 167 (46% Mn), 176 (79% O), 182 (80% Mn), 186 (72% Mn), 204 (68% Mn), 219 (63% Mn), 243 (83% O), 271 (96% O), 272 (75% O), 287 (39% O), 294 (56% O), 305 (79% O), 315 (98% O), 340 (99% O), 341 (88% O), 373 (90% O), 403 (97% O), 425 (98% O), 451 (96% O), 481 (97% O), 505 (98% O), 543 (99% O), 545 (90% O), 656 (95% O), 658 (97% O), 690 (97% O), 748 (90% O), 766 (92% O), 833 (99% O), 844 (96% O). In a polar crystal these are the transverse frequencies.", "Each element's frequency in cm⁻¹, if one of its atoms moved in every primitive cell, all in step, with the other atoms held, as a root mean square over sites and directions: Mn 205, W 250 and O 504. The root mean square of all the frequencies at Γ, with the three acoustic ones as zero, is 432 cm⁻¹."], "on_the_method": {"caveats": ["D3's coefficients change steeply with this crystal's size, which may have given it a false cell, energy, modulus or magnetic order."]}}, "run_times": {"this_calculation": ["Our DFT code, r²SCAN+D3 finite-difference Γ-point phonons with their ground state (24 atoms, 75 k-points, spin-polarised): 18 min on 16 vCPUs (Intel Xeon)."]}}